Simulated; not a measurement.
{"formula": "LaPdP", "space_group": "P6_3/mmc", "property": "plasma frequency and Fermi velocity", "method": {"name": "r²SCAN", "program": "The DFT code and BoltzTraP2 26.3.1", "known_error": "In our tests on 28 metals, its plasma frequencies missed the measured ones by 13% in the median and were mostly too high, most of all in the magnets Fe and FeSn, at 1.7 and 2.6 times the measured."}, "notes": ["BoltzTraP2 interpolated the bands from 364 irreducible k-points. The sums over the Fermi surface are at 300 K, without spin–orbit coupling. The plasma frequency is Drude's, unscreened. All electrons are taken to have one mean free path λ, which isn't calculated. Correlations that make electrons heavier are left out."], "structure": {"cell": {"a": 4.28, "c": 7.992}, "sites": [["La", "2a", 0, 0, 0], ["Pd", "2c", "1/3", "2/3", 0.25], ["P", "2d", "1/3", "2/3", 0.75]], "relaxed_in": "r²SCAN", "starting_structure": "a calculated one from the Materials Project"}, "values": {"plasma_frequency_eV": 1.73, "rms_fermi_velocity_1e5_m_per_s": 3.99, "resistivity_times_mean_free_path_1e-16_ohm_m2": 72.4, "lowest_plasma_frequency_eV": 0.95, "highest_plasma_frequency_eV": 2.01, "resistivity_times_mean_free_path_along_best_axis_1e-16_ohm_m2": 56.3, "resistivity_times_mean_free_path_along_worst_axis_1e-16_ohm_m2": 169}, "ground_state": {"method": "r²SCAN", "program": "dft", "energy_above_hull_meV_per_atom": 0, "magnetic_order": "none"}, "notes_on_the_results": {"notes": ["The plasma frequency is 2.01 eV in the ab plane and 0.95 along c, with a root mean square of 1.73.", "The resistivity times λ is 56.3 × 10⁻¹⁶ Ω m² in the ab plane and 169 along c, with a harmonic mean of 72.4."]}, "run_times": {"this_property": ["r²SCAN single point with band energies, 2 runs (6 atoms, 405 k-points): 5 s (bands at 64 k-points) and 14 s (bands at 135 k-points) on 4 vCPUs.", "r²SCAN single point with band energies, 3 runs (6 atoms, 405 k-points): from 6 s to 14 s (both of those: bands at 320 k-points) on 16 vCPUs, summing to 28 s.", "BoltzTraP2, band interpolation and Boltzmann transport, 3 runs (6 atoms, 6 bands): from 3 s (64 irreducible k-points) to 7 s (364 irreducible k-points) on 4 vCPUs, summing to 13 s.", "Together these used 9.6 vCPU-minutes."]}}